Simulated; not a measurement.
{"what": "Modifying a surface, as before an etch: O replaced by 2 Br, on bare rutile SnO₂(110)", "coverage": "2 exchanges in the cell, which is 1.6 per nm², or 1/3 for each (1×1) cell of the unreconstructed face", "series": "The coverage changes, through 1, 2, 3, 4, 6 and 9 in the cell.", "method": "Plane-wave PAW DFT in our DFT code, with a smooth cutoff centred on 570 eV, a Γ-centred 2×2 mesh, a dipole correction, and Gaussian smearing of 0.02 eV, extrapolated to zero. Slabs and gases were relaxed in r²SCAN+rVV10. RPBE, rev-vdW-DF2 and HSE06 are single points on the r²SCAN+rVV10 structures and lattice, and of those only rev-vdW-DF2 has dispersion. The cell keeps the untreated lattice, so a modified layer can be strained. Energies have no zero-point, thermal or spin–orbit terms, and none is a barrier. Each slab's energy had a search for lower electronic states, spin-polarised ones included (a lighter one in HSE06). Each gas is the lowest of a few shapes, in each functional's own lowest spin, which needn't be the measured ground state.", "starting_surface": "Sn₄₈O₉₆, over 128.8 Å². The slab was cut from the bulk crystal, with 4 trilayers, of which the lowest 2 are held. Its back is bare and relaxed. Binding on this face changes with the number of layers. On the bare slab, split water is bound about 0.1 eV (6%) more weakly than with five or six.", "search": "Basin hopping with short anneals, on the learned potentials PET-MAD-XS and PET-MAD-S (1.6), which have no spin, tried 6,811 structures, with the added atoms on the surface, in its bonds and beneath it. The lowest structures with other added elements were also tried here, first on a learned potential. The surface's own atoms could move, but none was added or lost beyond the exchange, which fixes only the net composition. A structure didn't count if a molecule had come off, if two like added atoms had bonded, if one lay among the held atoms, or if it stood over 6 Å above the starting top. DFT calculated 16 of them and relaxed 9, with PET-MAD-S choosing the optimiser's steps. The lowest in this cell needn't be the real surface's form, nor one that it can reach.", "known_errors": "This surface's values haven't been checked against measurements. On elemental metals, r²SCAN+rVV10 overbound 14 measured adatoms by a mean 12% of their bonds (0.41 eV), and RPBE erred by 5%. Against nine measured enthalpies of reactions among main-group gases, the bare electronic energies were off by a mean 2% (0.16 eV) in r²SCAN+rVV10, 8% in RPBE, 5% in rev-vdW-DF2 and 2% in HSE06. Against four of tungsten's fluorides, which also lack spin–orbit coupling, r²SCAN+rVV10 overbound by a mean 7% (0.9 eV). Removal energies haven't been checked against measurements, and aren't etch rates. They can jump by several eV between coverages, with how well the hole heals. Of about 1,600 whose remaining atoms another calculation also reached, a fifth were over 10% lower with the rest in its lowest known form. RPBE's removal energies can be far below the others'. In one test each on Si, TiN and HfO₂, relaxing the slabs in RPBE at its own volume raised them by 1, 5 and 19% (up to 0.65 eV), which closed under a fifth of that difference. A second search, twice as hard and from another seed, ended over 0.05 eV a cell above or below the first in 3 of 78 plain overlayers, and in 33 of 76 rebuilt layers. Those 33 differed by a median 3% of the mean reaction energy (0.04 eV), and four by over 10%. On the same structures and one k-point, VASP differed from our DFT code by a mean 0.7% in both 173 reaction energies (0.01 eV) and 100 removal energies (0.03 eV).", "lowest_structure_in_r²SCAN+rVV10": "The added atoms lie on the surface, and break none of its back bonds.", "reaction_energies_eV (negative is downhill)": [{"reaction": "O(surface) + 2 HBr(g) → 2 Br(surface) + H₂O(g)", "mean_from_the_starting_surface": {"r²SCAN+rVV10": -2.56, "RPBE": -1.54, "rev-vdW-DF2": -2.24, "HSE06": -2.2}, "methods_on_its_sign": "they agree", "mean_from_1_to_2_in_the_cell": {"r²SCAN+rVV10": -2.58, "RPBE": -1.55, "rev-vdW-DF2": -2.26, "HSE06": -2.22}}, {"reaction": "O(surface) + Br₂(g) → 2 Br(surface) + 1/2 O₂(g)", "mean_from_the_starting_surface": {"r²SCAN+rVV10": -1.12, "RPBE": -0.13, "rev-vdW-DF2": -0.7, "HSE06": -0.67}, "methods_on_its_sign": "they agree"}], "the_modified_layer": {"about": "All in r²SCAN+rVV10, as means over each group. For the surface's own atoms, two numbers are the values before and after the modification. Bonds are judged by distance. A back bond joins two of the starting surface's atoms, other than H and terminal groups, and counts as broken once it's 25% longer or another atom has gone into it. ICOHP (more negative for a stronger covalent bond, and not a bond energy) and the bond order ICOBI come from our DFT code's own, still provisional projection, and compare only between bonds of the same elements. Bader's charges are left out where their basins are in doubt. Löwdin's depend on the projection, and show only trends.", "added_atoms": [{"atoms": "2 Br, bonded to 1 Sn", "height_over_those_Å": 2.5, "Bader_charge_e": -0.5, "Löwdin_charge_e": -0.27, "Br–Sn": {"length_Å": 2.5, "ICOHP_eV": -5.2, "ICOBI": 0.78}}, {"atoms": "2 Br, bonded to 2 Sn", "height_over_those_Å": 2.04, "Bader_charge_e": -0.48, "Löwdin_charge_e": -0.12, "Br–Sn": {"length_Å": 2.65, "ICOHP_eV": -3.48, "ICOBI": 0.5}}], "lowest_and_highest_added_atom_over_the_starting_top_Å": [0.75, 1.18], "mean_distance_to_the_nearest_like_added_atom_Å": {"Br": 4.6}, "the_surface's_atoms": [{"atoms": "6 Sn, bonded to 1 Br of the added atoms", "rise_Å": 0.0, "Bader_charge_e": [2.55, 2.47], "change_of_Löwdin_charge_e": -0.14, "back_bonds_an_atom": {"before": 5.7, "kept": 5.0, "lost_in_the_exchange": 0.7}, "kept_back_bonds": {"to": "O", "length_Å": [2.081, 2.074], "ICOHP_eV": [-4.54, -4.55], "ICOBI": [0.497, 0.491]}}], "broken_back_bonds_in_the_cell": 0}, "levels_eV": {"about": "The edges are the highest filled and lowest empty levels on the mesh, from the vacuum over the top face. The whole slab's are often states of its untreated back, so the upper half's take only levels with a third or more of their weight above about the starting slab's middle, and can jump by 1 eV or more as a level crosses that share. They are a thin slab's, which may be surface states, and aren't the bulk's ionisation energy or electron affinity.", "edges": {"r²SCAN+rVV10": {"before": {"whole_slab": [-7.85, -6.41], "upper_half": [-7.85, -6.41]}, "after": {"whole_slab": [-7.28, -6.43], "upper_half": [-7.28, -5.85]}}, "HSE06": {"before": {"whole_slab": [-8.66, -6.23], "upper_half": [-8.66, -6.23]}, "after": {"whole_slab": [-7.87, -6.23], "upper_half": [-7.87, -5.61]}}}, "rise_of_the_vacuum_level_over_the_held_atoms'_potential": {"r²SCAN+rVV10": 0.11, "RPBE": 0.15, "rev-vdW-DF2": 0.06, "HSE06": 0.09}}, "other_structures": {"others_that_r²SCAN+rVV10_relaxed_to_within_0.01_to_0.2_eV_a_cell": 4}, "structure": {"about": "Relaxed in r²SCAN+rVV10, in Cartesian Å, and without its 102 deepest atoms.", "cell": [[11.709, 0.0, 0.0], [4.018, 10.997, 0.0], [0.0, 0.0, 32.0]], "added": ["Br 8.51 10.05 16.07", "Br 12.35 4.55 16.07", "Br 7.87 5.51 15.64", "Br 0.01 0.01 15.64"], "others": ["O 13.10 9.17 14.88", "O 5.24 3.67 14.88", "O 2.62 1.83 14.83", "O 10.48 7.33 14.83", "Sn 3.94 2.76 13.70", "Sn 11.80 8.26 13.70", "Sn 6.47 4.53 13.62", "Sn 14.34 10.03 13.62", "O 5.35 6.31 13.60", "O 9.20 0.81 13.60", "O 3.91 8.36 13.60", "O 7.76 2.87 13.60", "Sn 1.38 0.97 13.57", "Sn 9.25 6.47 13.57", "Sn 12.41 4.59 13.57", "Sn 8.57 10.08 13.57", "O 2.79 4.48 13.47", "O 10.65 9.98 13.47", "O 13.03 6.58 13.47", "O 5.17 1.08 13.47", "O 11.78 2.57 13.46", "O 7.93 8.07 13.46", "O 10.30 4.68 13.46", "O 6.46 10.18 13.46", "Sn 3.32 6.41 13.29", "Sn 7.16 0.92 13.29", "Sn 9.78 2.75 13.27", "Sn 5.94 8.25 13.27", "O 15.70 10.98 12.36", "O 7.83 5.48 12.36", "O 5.24 3.66 12.23", "O 13.10 9.16 12.23", "O 2.65 1.86 12.22", "O 10.52 7.36 12.22", "O 12.40 4.58 11.44", "O 8.56 10.08 11.44", "O 3.35 6.44 11.30", "O 7.20 0.94 11.30", "O 9.75 2.73 11.30", "O 5.91 8.23 11.30"]}, "run_times": ["r²SCAN+rVV10 relaxation of the starting surface in our DFT code, with other functionals' single points (144 atoms): 1,096 s on 16 vCPUs (AMD EPYC).", "r²SCAN+rVV10 relaxations of a gas in our DFT code, with other functionals' single points, 4 runs (2 to 3 atoms): 143 to 800 s each on 8 vCPUs (AMD EPYC).", "relaxations with the treatment undone, on the learned potential PET-MAD-S (1.6): 201 s on 16 vCPUs (AMD EPYC).", "HSE06 single points in our DFT code, from r²SCAN+rVV10's states (144 atoms): 2,772 s on 32 vCPUs (AMD EPYC 9755).", "basin hopping on the learned potentials PET-MAD-XS and PET-MAD-S (1.6), 2 runs (146 atoms): 1,147 to 2,068 s each on 16 vCPUs (AMD EPYC).", "r²SCAN+rVV10 relaxations of a coverage's candidates in our DFT code, with other functionals' single points (146 atoms): 3,118 s on 16 vCPUs (AMD EPYC).", "relaxations with a learned potential, and not DFT (146 atoms): 1 s on one shared H100.", "a look for atoms to remove, on the learned potential PET-MAD-S (1.6): 2 s on 16 vCPUs (Intel Xeon).", "HSE06 single points in our DFT code, from r²SCAN+rVV10's states (146 atoms): 55 s on one H100."]}